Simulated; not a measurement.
{"formula": "Ba2ZnSnTe5", "space_group": "Cmc2_1", "property": "relaxed structure and formation energy", "method": {"name": "r²SCAN+rVV10", "program": "dft"}, "notes": ["A learned potential took the relaxation's first steps, and DFT finished it. No distortion of lower symmetry was looked for, except any that an order of spins or orbitals brings, so the crystal may be unstable against one.", "The values with spin–orbit coupling rest on a further run, with no atom moved. All the others leave it out.", "The hull is built from a list of measured and predicted phases of these elements, in the same method. Most of those were relaxed by a learned potential and then loosely by DFT, which in a few left the potential's cell as it was.", "The states at the Fermi level are averaged over about 0.1 eV.", "A label such as Ba1 counts that element's sites, in the structure's order.", "The formation energy is relative to bcc Ba, hcp Zn, grey Sn and trigonal Te.", "Our list of phases has no other structure of this formula, so none was compared."], "structure": {"cell": {"a": 4.516, "b": 21.974, "c": 12.6}, "sites": [["Ba", "4a", 0, 0.1146, 0], ["Ba", "4a", 0, 0.1158, 0.4177], ["Zn", "4a", 0, 0.4553, 0.139], ["Sn", "4a", 0, 0.2326, 0.7077], ["Te", "4a", 0, 0.0828, 0.7186], ["Te", "4a", 0, 0.275, 0.047], ["Te", "4a", 0, 0.2756, 0.3679], ["Te", "4a", 0, 0.3642, 0.7087], ["Te", "4a", 0, 0.5, 0.9529]], "relaxed_in": "r²SCAN+rVV10", "before_relaxation": {"source": "a calculated one from the Alexandria database", "space_group": "Cmc2_1", "cell": {"a": 4.566, "b": 22.57, "c": 12.686}, "sites": [["Ba", "4a", 0, 0.1135, 0], ["Ba", "4a", 0, 0.1158, 0.4183], ["Zn", "4a", 0, 0.4529, 0.1409], ["Sn", "4a", 0, 0.2361, 0.7072], ["Te", "4a", 0, 0.0873, 0.7182], ["Te", "4a", 0, 0.2723, 0.0447], ["Te", "4a", 0, 0.2738, 0.3688], ["Te", "4a", 0, 0.3656, 0.7087], ["Te", "4a", 0, 0.4992, 0.955]]}}, "values": {"formation_energy_eV_per_atom": -1.07, "energy_above_hull_meV_per_atom": 72, "cohesive_energy_eV_per_atom": 3.53, "band_gap_eV": 0.0, "states_at_fermi_level_per_eV_per_atom": 0.19, "unenhanced_sommerfeld_coefficient_mJ_per_K2_per_mol_of_atoms": 0.45, "density_g_per_cm3": 5.83, "volume_Å3_per_atom": 34.74, "magnetic_order": "none", "formation_energy_with_spin_orbit_eV_per_atom": -1.067, "band_gap_with_spin_orbit_eV": 0.0, "states_at_fermi_level_with_spin_orbit_per_eV_per_atom": 0.18, "dimensions_of_bonding": 3, "is_polar": true, "nearest_neighbours_Å": {"Zn–Te": 2.54, "Sn–Te": 2.89, "Ba–Te": 3.43}, "neighbours": {"Ba1 and Ba2": "8 Te at 3.43 to 3.86 Å", "Zn": "3 Te (1 at 2.54 and 2 at 2.61 Å) [ZnTe₃ trigonal plane]", "Sn": "6 Te at 2.89 to 3.29 Å [SnTe₆ octahedron, uneven bonds, angles 83 to 96°]", "Te1": "2 Zn at 2.61 Å (120° apart), 1 Sn at 3.29 Å and 2 Ba at 3.61 and 3.86 Å", "Te2 and Te3": "2 Sn at 3.03 to 3.04 Å (96° apart), 2 Te at 3.38 Å and 3 Ba at 3.57 to 3.70 Å", "Te4": "1 Sn at 2.89 Å and 4 Ba at 3.50 Å", "Te5": "1 Zn at 2.54 Å and 4 Ba at 3.43 Å"}, "shortest_distances_of_other_pairs_Å": {"Ba–Zn": 3.91}, "lowest_mixture_of_other_formulas": [{"formula": "Ba2SnTe5", "space_group": "Pnma", "share_of_atoms": 0.444, "formation_energy_eV_per_atom": -1.176, "structure_is_from": "the Materials Project"}, {"formula": "BaTe", "space_group": "Fm-3m", "share_of_atoms": 0.222, "formation_energy_eV_per_atom": -2.114, "structure_is_from": "the Materials Project"}, {"formula": "ZnTe", "space_group": "F-43m", "share_of_atoms": 0.222, "formation_energy_eV_per_atom": -0.534, "structure_is_from": "the Materials Project"}, {"formula": "SnTe", "space_group": "Fm-3m", "share_of_atoms": 0.111, "formation_energy_eV_per_atom": -0.283, "structure_is_from": "the Materials Project"}], "energy_above_that_mixture_meV_per_atom": 72}, "notes_on_the_results": {"notes": ["Through its 8 Te, Ba1 shares faces with 2 Ba and 1 Sn, edges with 4 Ba and 2 Sn, and corners with 5 Ba, 4 Zn and 2 Sn. Through its 8 Te, Ba2 shares faces with 2 Ba and 1 Sn, edges with 4 Ba, 2 Zn and 2 Sn, and corners with 5 Ba and 2 Sn. Through its 3 Te, Zn shares edges with 2 Ba, and corners with 4 Ba, 2 Zn (Zn–Te–Zn 120°) and 2 Sn. Through its 6 Te, Sn shares faces with 2 Ba, edges with 4 Ba and 2 Sn, and corners with 4 Ba and 2 Zn.", "No lower state came from starting with parallel spins.", "It has no gap, as the valence and conduction bands overlap, by at least 0.41 eV.", "With spin–orbit coupling it has no gap, as the valence and conduction bands overlap by at least 0.24 eV. Without it there is none, as they overlap by at least 0.41 eV. The two overlaps come from different k-points, so a change in them needn't all be the coupling's."], "on_the_method": {"known_error": "On compounds with a large volume per atom in our tests, it missed measured formation enthalpies by 0.06 eV per atom and volumes by 1.7% on average. Its competing phases and elements may have used any of our builds. Put on one zero, their energies agreed within 0.13 meV per atom in nine of ten, but about one magnetic run in fifty ended in another state."}}, "run_times": {"relaxation_and_ground_state": ["The learned potential PET-MAD, first guess at the structure, which DFT may not use (18 atoms): 17 s on 4 vCPUs (AMD EPYC).", "r²SCAN+rVV10 single point (18 atoms, 20 k-points, spin-polarised): 59 s on 4 vCPUs (AMD EPYC).", "r²SCAN+rVV10 single point, 4 runs (18 atoms): from 15 s (81 k-points, light settings) to 32 s (160 k-points) on 16 vCPUs (AMD EPYC), summing to 1.7 min.", "r²SCAN+rVV10 relaxation (18 atoms, 81 k-points, 10 steps): 76 s on 16 vCPUs (AMD EPYC).", "r²SCAN+rVV10 single point with band energies, 3 runs (18 atoms, 80 k-points): from 28 s (bands at 36 k-points) to 58 s (bands at 100 k-points) on 16 vCPUs (AMD EPYC), summing to 2.2 min.", "r²SCAN+rVV10 single point with density of states (18 atoms, 60 k-points, 480-point k-mesh for the density of states): 49 s on 16 vCPUs (AMD EPYC).", "r²SCAN+rVV10+SOC single point with density of states (18 atoms, 60 k-points, 480-point k-mesh for the density of states): 3.2 min on 16 vCPUs (AMD EPYC).", "r²SCAN+rVV10+SOC single point with band energies (18 atoms, 60 k-points, bands at 14 k-points): 75 s on 16 vCPUs (AMD EPYC).", "Together these used 2.9 vCPU-hours."]}}